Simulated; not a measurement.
{"material": "A free film of tetragonal (P4₂/nmc) Hf0.5Zr0.5O2 with (101) faces, 6 layers of cations thick, in a 1×2 cell, at its crystal's own lattice, bare, doped with 1 × (1 Si for Hf) in the cell", "series": ["A free film of tetragonal (P4₂/nmc) Hf0.5Zr0.5O2 with (101) faces, 6 layers of cations thick, at its crystal's own lattice, bare, doped with 1 × (1 Si for Hf) in the cell. What changes is the cell, in which a larger one dilutes the dopants.", "A free film of a compound in the phase tetragonal (P4₂/nmc) with (101) faces, 6 layers of cations thick, in a 1×2 cell, at its crystal's own lattice, bare, doped with 1 × (1 Si for the host's cation) in the cell. What changes is the compound.", "A free film of Hf0.5Zr0.5O2, 6 layers of cations thick, with 8 in each, at its crystal's own lattice, doped with 1 × (1 Si for Hf) in the cell. What changes is the phase and its face.", "A free film of tetragonal (P4₂/nmc) Hf0.5Zr0.5O2 with (101) faces, 6 layers of cations thick, in a 1×2 cell, at its crystal's own lattice, bare, doped with 1 × (a dopant's neutral group) in the cell. What changes is the dopant."], "method": "Plane-wave PAW DFT in VASP 6.6.1, with static nuclei and a 600 eV cutoff, on a neutral periodic film of Zr24Hf23SiO96 with 14 Å of vacuum and a dipole correction. It was cut from the crystal's r²SCAN+rVV10 structure (indexed on a cell of 3.580, 3.580 and 5.181 Å at 90.0°, 90.0° and 90.0°), with a face of 7.159 × 14.487 Å at 60.4°. Hf and Zr fill alternate planes, which cross the film. Energies are on a 1×1 k-mesh that is shifted off Γ. Levels are on a 2×1 one with Γ, which can miss a band's edge, and so are HSE06's energies, as differences from r²SCAN+rVV10's. One-shot HSE06 is HSE06's energy and levels on r²SCAN+rVV10's orbitals, without self-consistency. There is no vibrational energy, substrate or electrode. The cell has 48 cation sites, 8 in each layer, so the dopants aren't dilute. At each depth the learned potential PET-MAD, with an electrostatic term of ours, searched their sites and surroundings, from the undoped film's r²SCAN+rVV10 structure. The dopants stay in the named layers of cations, or for an anion beside them, and anything that only balances their charge may lie about a layer further. The middle is only 2 layers under a face's, so it isn't the bulk. It is both central layers, which dopants may share, so the sign of the vacuum's step there can depend on which the search took. A dopant may also take a Zr's place, and that Zr then takes a nearby Hf's in its layer. r²SCAN+rVV10 relaxed the lowest few, with every atom free and steps from PET-MAD, and the other functionals' values are single points on the lowest that keeps the phase, or failing that the lowest. For the solution energy the undoped film takes up 1 cation of α-cristobalite and gives off 1 cation of monoclinic HfO2. By our own mark, a doped film keeps its phase if the bonds of the half of its cations that lie furthest from the dopants are, as vectors, within 0.16 Å of the undoped film's on average.", "known_errors": ["r²SCAN+rVV10's segregation energies, against 4 estimated from annealed surfaces (Y in ZrO2 and Al2O3, Ca in MgO and Mg in Al2O3): 143% off on average (our mark is 50%), and 3 are too large in size; 4 of 4 have the right sign. This missed our marks. Their trends across dopants, and the solution energies, are unchecked.", "The crystals' ionisation energies in HSE06, one-shot or self-consistent, against 9 from photoemission on oxides and GaN: 7% off on average (our mark is 10%), and 3 are too large in size; the changes between them are 71% off (mark 50%), and 24 of 27 go the right way. This missed our marks.", "A search with twice the effort, from another seed, found a lower form, by over 0.05 eV a cell, in 3 of 35 of the dopants' depths that keep their phase. The largest gain was 1.05 eV a cell, or 70% of their mean solution energy.", "In PBEsol, Quantum ESPRESSO's energies for each area differ from VASP's by 1.1% on average, in 82 of our bare films.", "On average over the 306 of our bare Hf0.5Zr0.5O2 films that had both, one-shot HSE06 differs from self-consistent HSE06 by 0.2% in the energy for each area, +0.05 eV (+0.6%) in the ionisation energy and +0.13 eV (+2.4%) in the gap.", "A dopant's own empty level may be further off. One-shot gaps are wider than self-consistent ones by 10% in TiO2, 32% in CeO2, and within 5% of them in our other compounds that had both.", "A doped film often has several nearly tied forms, and which is lowest can change the vacuum's step by 1 eV, or as much as its whole size."], "thickness_at_the_crystal's_density_nm": 1.77, "segregation_energy_eV_per_Si": {"about": "The film's energy with the dopants there, over that with them in its middle.", "in the top layer": {"r²SCAN+rVV10": -0.24, "r²SCAN": -0.289, "PBEsol": -0.145, "LDA": 0.044, "one-shot HSE06": -0.285, "methods_agree_on_the_sign": "no"}, "in the second layer": {"r²SCAN+rVV10": -0.139, "r²SCAN": -0.17, "PBEsol": -0.102, "LDA": 0.019, "one-shot HSE06": -0.154, "methods_agree_on_the_sign": "too close to tell"}}, "about_the_edges": "Against the vacuum beside each face. The film's own edges are its last filled and first empty levels, wherever in the film they lie.", "the_undoped_film's_own_edges_eV": {"r²SCAN+rVV10": {"top": {"ionisation_energy": 7.26, "electron_affinity": 2.68}, "bottom": {"ionisation_energy": 7.29, "electron_affinity": 2.72}, "gap": 4.57}, "one-shot HSE06": {"top": {"ionisation_energy": 7.99, "electron_affinity": 2.18}, "bottom": {"ionisation_energy": 8.03, "electron_affinity": 2.21}, "gap": 5.82}}, "about_the_sites": "Coordinations are Hoppe's effective ones, with their weighted bond lengths, and charges are Bader's.", "with_the_dopants": {"in the top layer": {"search": "PET-MAD relaxed 175 starts, of which 0 left the phase, and r²SCAN+rVV10 relaxed 4. Of PET-MAD's starts, 1 came from the forms that like dopants or hosts take. The others ended +0.22, +0.22 and +0.31 eV from this one.", "r²SCAN+rVV10_change_in_the_bonds_far_from_them_A": 0.03, "that_change_in_each_layer_from_the_top_A": [0.31, 0.15, 0.07, 0.03, 0.02, 0.02], "solution_energy_eV_per_Si": {"r²SCAN+rVV10": 0.441, "r²SCAN": 0.486, "PBEsol": 0.51, "LDA": 0.609, "one-shot HSE06": 0.645, "methods_agree_on_the_sign": "yes"}, "change_from_the_undoped_film_in_the_top's_vacuum_over_the_bottom's_eV": {"r²SCAN+rVV10": 0.32, "r²SCAN": 0.33, "PBEsol": 0.29, "LDA": 0.28}, "the_film's_own_edges_eV": {"r²SCAN+rVV10": {"top": {"ionisation_energy": 7.12, "electron_affinity": 3.07}, "bottom": {"ionisation_energy": 6.84, "electron_affinity": 2.79}, "gap": 4.05}, "one-shot HSE06": {"top": {"ionisation_energy": 7.89, "electron_affinity": 2.57}, "bottom": {"ionisation_energy": 7.6, "electron_affinity": 2.29}, "gap": 5.32}}, "r²SCAN+rVV10_sites": [{"what": "Si", "depth_under_the_top_layer_A": 0.75, "coordination": 3.9, "bond_A": 1.643, "bader_charge_e": 3.19}]}, "in the second layer": {"search": "PET-MAD relaxed 175 starts, of which 0 left the phase, and r²SCAN+rVV10 relaxed 4. Of PET-MAD's starts, 1 came from the forms that like dopants or hosts take. The others ended +0.00, +0.04 and +0.04 eV from this one.", "r²SCAN+rVV10_change_in_the_bonds_far_from_them_A": 0.04, "that_change_in_each_layer_from_the_top_A": [0.29, 0.24, 0.13, 0.05, 0.03, 0.03], "solution_energy_eV_per_Si": {"r²SCAN+rVV10": 0.541, "r²SCAN": 0.605, "PBEsol": 0.553, "LDA": 0.583, "one-shot HSE06": 0.776, "methods_agree_on_the_sign": "yes"}, "change_from_the_undoped_film_in_the_top's_vacuum_over_the_bottom's_eV": {"r²SCAN+rVV10": -0.19, "r²SCAN": -0.19, "PBEsol": -0.18, "LDA": -0.18}, "the_film's_own_edges_eV": {"r²SCAN+rVV10": {"top": {"ionisation_energy": 6.95, "electron_affinity": 2.5}, "bottom": {"ionisation_energy": 7.18, "electron_affinity": 2.73}, "gap": 4.45}, "one-shot HSE06": {"top": {"ionisation_energy": 7.69, "electron_affinity": 1.99}, "bottom": {"ionisation_energy": 7.92, "electron_affinity": 2.22}, "gap": 5.7}}, "r²SCAN+rVV10_sites": [{"what": "Si", "depth_under_the_top_layer_A": 2.96, "coordination": 4.0, "bond_A": 1.675, "bader_charge_e": 3.21}]}, "in the middle": {"search": "PET-MAD relaxed 174 starts, of which 1 left the phase, and r²SCAN+rVV10 relaxed 3. The others ended +0.07 and +0.08 eV from this one.", "r²SCAN+rVV10_change_in_the_bonds_far_from_them_A": 0.05, "that_change_in_each_layer_from_the_top_A": [0.02, 0.04, 0.1, 0.17, 0.13, 0.11], "solution_energy_eV_per_Si": {"r²SCAN+rVV10": 0.68, "r²SCAN": 0.775, "PBEsol": 0.655, "LDA": 0.564, "one-shot HSE06": 0.93, "methods_agree_on_the_sign": "yes"}, "change_from_the_undoped_film_in_the_top's_vacuum_over_the_bottom's_eV": {"r²SCAN+rVV10": 0.03, "r²SCAN": 0.03, "PBEsol": 0.02, "LDA": 0.02}, "the_film's_own_edges_eV": {"r²SCAN+rVV10": {"top": {"ionisation_energy": 7.22, "electron_affinity": 2.76}, "bottom": {"ionisation_energy": 7.23, "electron_affinity": 2.77}, "gap": 4.46}, "one-shot HSE06": {"top": {"ionisation_energy": 7.96, "electron_affinity": 2.28}, "bottom": {"ionisation_energy": 7.97, "electron_affinity": 2.29}, "gap": 5.68}}, "r²SCAN+rVV10_sites": [{"what": "Si", "depth_under_the_top_layer_A": 8.77, "coordination": 4.0, "bond_A": 1.682, "bader_charge_e": 3.2}]}}, "r²SCAN+rVV10_structure_with_the_dopants_in_the_top_layer": {"cell_A": [[7.159, 0.0, 0.0], [7.159, 12.594, 0.0], [0.0, 0.0, 30.8]], "fractional_positions": {"O": "0.5161 0.6628 0.7726; 0.0338 0.1607 0.7674; 0.6438 0.1666 0.7656; 0.6504 0.8383 0.7645; 0.1060 0.6328 0.7619; 0.6339 0.3822 0.7573; 0.0999 0.8872 0.7510; 0.1368 0.3774 0.7509; 0.6950 0.9998 0.7183; 0.2947 0.9955 0.7171; 0.7451 0.5066 0.7113; 0.3083 0.1815 0.7083; 0.3037 0.4806 0.7077; 0.7869 0.6941 0.7074; 0.2925 0.6943 0.7036; 0.8030 0.2122 0.7016; 0.9020 0.8203 0.6728; 0.4244 0.8150 0.6700; 0.9684 0.3206 0.6693; 0.4295 0.3054 0.6667; 0.9664 0.0252 0.6666; 0.9859 0.5328 0.6580; 0.4577 0.0343 0.6539; 0.4687 0.5390 0.6456; 0.0920 0.1461 0.6216; 0.6110 0.1383 0.6201; 0.6164 0.6510 0.6179; 0.0881 0.6605 0.6172; 0.1251 0.8634 0.6121; 0.6466 0.3583 0.6112; 0.6293 0.8617 0.6102; 0.1447 0.3656 0.6078; 0.2572 0.9763 0.5734; 0.7709 0.9730 0.5720; 0.7766 0.4765 0.5712; 0.2855 0.4794 0.5706; 0.3047 0.1900 0.5660; 0.8010 0.1928 0.5622; 0.3105 0.6979 0.5618; 0.8038 0.6998 0.5572; 0.4387 0.3073 0.5254; 0.9441 0.3061 0.5253; 0.9445 0.8107 0.5227; 0.4356 0.8140 0.5225; 0.4670 0.0239 0.5154; 0.9681 0.0238 0.5144; 0.9807 0.5251 0.5141; 0.4840 0.5257 0.5136; 0.6010 0.1381 0.4767; 0.1042 0.1378 0.4767; 0.1183 0.6393 0.4756; 0.6190 0.6402 0.4753; 0.6443 0.3536 0.4692; 0.1424 0.3555 0.4676; 0.6448 0.8582 0.4662; 0.1421 0.8591 0.4654; 0.7813 0.4693 0.4295; 0.2839 0.4693 0.4294; 0.2773 0.9718 0.4282; 0.7746 0.9726 0.4280; 0.8036 0.1869 0.4193; 0.3037 0.1866 0.4192; 0.3202 0.6881 0.4185; 0.8221 0.6878 0.4183; 0.9412 0.2996 0.3807; 0.4403 0.2997 0.3807; 0.4577 0.8009 0.3799; 0.9586 0.8012 0.3797; 0.9840 0.5181 0.3729; 0.4831 0.5200 0.3723; 0.9771 0.0206 0.3715; 0.4747 0.0217 0.3712; 0.1284 0.6321 0.3328; 0.6303 0.6325 0.3325; 0.6057 0.1334 0.3323; 0.1039 0.1337 0.3320; 0.6372 0.3510 0.3241; 0.1356 0.3506 0.3236; 0.6593 0.8523 0.3234; 0.1624 0.8515 0.3228; 0.2722 0.4627 0.2868; 0.7684 0.4638 0.2862; 0.8011 0.9641 0.2860; 0.3024 0.9649 0.2855; 0.3340 0.6798 0.2786; 0.8320 0.6829 0.2785; 0.3047 0.1811 0.2782; 0.8017 0.1832 0.2781; 0.4710 0.7937 0.2366; 0.9411 0.2940 0.2365; 0.4396 0.2942 0.2364; 0.9720 0.7943 0.2364; 0.9598 0.5155 0.2291; 0.0095 0.0161 0.2282; 0.4549 0.5135 0.2280; 0.5164 0.0145 0.2274", "Hf": "0.4520 0.5608 0.7406; 0.9305 0.0672 0.7376; 0.9954 0.5399 0.7271; 0.7883 0.7179 0.6419; 0.3043 0.7080 0.6385; 0.2741 0.2195 0.6373; 0.7768 0.2114 0.6364; 0.1259 0.8764 0.5436; 0.6313 0.8729 0.5433; 0.6202 0.3782 0.5425; 0.1180 0.3786 0.5416; 0.4599 0.0385 0.4482; 0.9615 0.0377 0.4476; 0.4605 0.5410 0.4470; 0.9611 0.5402 0.4469; 0.7863 0.2019 0.3520; 0.2871 0.2014 0.3519; 0.8080 0.7040 0.3513; 0.3084 0.7031 0.3511; 0.6156 0.3680 0.2572; 0.1166 0.3679 0.2570; 0.6475 0.8692 0.2565; 0.1462 0.8693 0.2563", "Zr": "0.4407 0.7963 0.7394; 0.9343 0.7929 0.7389; 0.9591 0.2923 0.7369; 0.4750 0.3007 0.7353; 0.2739 0.9589 0.6400; 0.7943 0.4662 0.6397; 0.7915 0.9596 0.6392; 0.3074 0.4565 0.6378; 0.1205 0.1245 0.5439; 0.6204 0.1233 0.5437; 0.1267 0.6290 0.5434; 0.6301 0.6255 0.5428; 0.4612 0.2871 0.4483; 0.9610 0.2870 0.4481; 0.4619 0.7898 0.4476; 0.9636 0.7884 0.4474; 0.3024 0.4503 0.3534; 0.8021 0.4498 0.3529; 0.7947 0.9521 0.3527; 0.2966 0.9512 0.3522; 0.6608 0.6141 0.2597; 0.1613 0.6116 0.2593; 0.1099 0.1151 0.2591; 0.6130 0.1133 0.2587", "Si": "0.4410 0.0515 0.7088"}}, "run_times": ["a crystal's r²SCAN+rVV10 relaxation in VASP, with steps from PET-MAD, 2 runs (12 atoms): 246 to 473 s each on 16 vCPUs (AMD EPYC).", "a search of the faces with the learned potential PET-MAD, 4 runs (72 to 144 atoms): 333 to 1,650 s each on 16 vCPUs (AMD EPYC, Intel Xeon).", "a film's r²SCAN+rVV10 relaxation in VASP, with steps from PET-MAD, 3 runs (72 atoms): 1,359 to 1,833 s each on 16 vCPUs (AMD EPYC).", "a film's r²SCAN+rVV10 relaxation in VASP, with steps from PET-MAD, 25 runs (144 atoms): 839 to 4,706 s each on 32 vCPUs (AMD EPYC, Intel Xeon).", "a search of the dopants' sites with the learned potential PET-MAD, 6 runs (144 atoms): 389 to 563 s each on 32 vCPUs (AMD EPYC, Intel Xeon).", "a search of the dopants' sites with the learned potential PET-MAD, 2 runs (144 atoms): 72 to 73 s each on 8 vCPUs (AMD EPYC).", "a film's single points in VASP, in r²SCAN+rVV10, r²SCAN, PBEsol and the LDA, with Bader's charges by critic2, 4 runs (144 atoms): 3,253 to 4,539 s each on 32 vCPUs (AMD EPYC, Intel Xeon).", "a film's one-shot HSE06 single point in VASP, after one in r²SCAN+rVV10, 4 runs (144 atoms): 3,796 to 5,138 s each on 32 vCPUs (AMD EPYC, Intel Xeon).", "a crystal's single points in VASP, in r²SCAN+rVV10, r²SCAN, PBEsol and the LDA, with Bader's charges by critic2, 2 runs (12 to 24 atoms): 203 to 556 s each on 8 vCPUs (AMD EPYC, Intel Xeon).", "a crystal's one-shot HSE06 single point in VASP, after one in r²SCAN+rVV10 (24 atoms): 229 s on 16 vCPUs (Intel Xeon).", "a crystal's r²SCAN+rVV10 relaxation in VASP, with steps from PET-MAD (12 atoms): 447 s on 8 vCPUs (AMD EPYC).", "a crystal's one-shot HSE06 single point in VASP, after one in r²SCAN+rVV10, 2 runs (12 atoms): 104 to 135 s each on 8 vCPUs (AMD EPYC).", "a crystal's single points in VASP, in r²SCAN+rVV10, r²SCAN, PBEsol and the LDA, with Bader's charges by critic2 (12 atoms): 176 s on 16 vCPUs (AMD EPYC)."]}